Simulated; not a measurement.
{"formula": "BiCu3S3", "space_group": "P2_12_12_1", "property": "the electronic and static permittivities, Born charges and optical vibrations at Γ", "method": {"name": "the dielectric response, starting from the crystal as relaxed in LDA", "program": "our DFT code", "run_in": "LDA", "as_run": ["Our DFT code calculated the response to a field and the vibrations at Γ by perturbation theory in LDA, for the relaxed crystal."], "by_quantity": ["birefringence: LDA, of the electrons alone, at long wavelengths; in size", "refractive index: LDA, of the electrons alone, at long wavelengths"], "in_general": "Perturbation theory gives the electronic permittivity and, except in most magnets, the Born charges. Where it can't take the ground state's functional, another stands in. Harmonic vibrations give the ions' part. Against measurements, r²SCAN's electronic permittivity was typically 5% off (HSE06's 2%), at worst 31% high or 66% low, and the top frequency 3%. Across 120 crystals, r²SCAN's static permittivity was typically 4% off below 20, and 21% above. Our DFT code gives the electrons' response and force constants. A repeat uses VASP. Our own scripts take slopes where runs give only forces or Berry phases, impose symmetry and sum rules, find the modes, and apply Gonze and Lee's formulas."}, "notes": ["Our DFT code calculated the response to a field and the vibrations at Γ by perturbation theory in LDA, for the relaxed crystal."], "caution": "Some of these results are doubtful; see the notes after them.", "values": {"electronic_permittivity": 18.43, "static_permittivity": 40.2, "refractive_index": 4.293, "birefringence": 0.456, "lowest_optical_vibration_at_Γ_in_cm⁻¹": 27, "highest_vibration_at_Γ_without_the_longitudinal_shift_in_cm⁻¹": 372, "highest_vibration_at_Γ_with_the_longitudinal_shift_in_cm⁻¹": 372}, "structure": {"cell": {"a": 6.206, "b": 7.352, "c": 10.406}, "sites": [["Bi", "4a", 0.1021, 0.1486, 0.2629], ["Cu", "4a", -0.0172, 0.5579, 0.5538], ["Cu", "4a", 0.0064, 0.2147, 0.6058], ["Cu", "4a", 0.1085, 0.3896, 0.9228], ["S", "4a", 0.1194, 0.8112, 0.4277], ["S", "4a", 0.1368, 0.8314, 0.0721], ["S", "4a", 0.1514, 0.5439, 0.7423]], "relaxed_in": "LDA", "starting_structure": "a measured one from the Crystallography Open Database"}, "notes_on_the_results": {"notes": ["Electronic permittivity ε∞, with the ions held: 17.04 along a, 21.01 along b and 17.24 along c, with a mean of 18.43. Well below the gap and above the vibrations, the mean gives a refractive index of 4.293, and the birefringence is 0.456. In LDA, whose gaps are usually too narrow, the least direct gap is only 0.77 eV, and spin–orbit coupling is left out, so the index and the figures that follow from it may be far off.", "Born charges in e, as means over directions, with their range over an element's sites: Bi +5.06, Cu +0.61 to +0.68, S −2.37 to −2.28.", "Static permittivity, with the ions free and the cell held: 25.4 along a, 67.2 along b and 28.1 along c, with a mean of 40.2. Of the 21.8 that the ions add to the mean, 7.64 comes from the vibration at 37 cm⁻¹ (kinetic energy 48% Cu and 47% Bi), 3.17 from that at 82 cm⁻¹ (69% Cu and 21% S) and 2.32 from that at 192 cm⁻¹ (66% S and 33% Cu). The polar vibrations' mean frequency, weighted by what each adds and taken over inverse squares, is 53 cm⁻¹.", "Optical vibrations at Γ, without the longitudinal shift, run from 27 to 372 cm⁻¹, and number 81. The lowest one's kinetic energy is 78% Bi and 17% Cu, and the highest one's 77% S and 23% Cu. With the field that a long polar wave brings, the polar vibrations reach 368 cm⁻¹ at most, so the highest frequency is still the 372 of one that isn't polar."], "on_the_method": {"caveats": ["In LDA, whose gaps are usually too narrow, the least direct gap is only 0.77 eV, and spin–orbit coupling is left out, so the index and the figures that follow from it may be far off."]}}, "run_times": {"this_calculation": ["Our DFT code, LDA DFPT Γ-point phonons, permittivity and Born charges with their ground state (28 atoms, 90 k-points, 90-point k-mesh for the density and further k-points of its own for the field's response): 5.5 min on 16 vCPUs (AMD EPYC).", "Our DFT code, LDA DFPT Γ-point phonons with their ground state (28 atoms, 320 k-points): 32 min on 16 vCPUs (Intel Xeon).", "Together these used 10 vCPU-hours."]}}